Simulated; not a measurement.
{"material": "amorphous Ni₅₅Zr₃₂Nb₁₃", "family": "amorphous metals", "design": {"base": "Ni", "second": "Nb", "second_percent": 13, "third": "Zr", "third_percent": 32, "fourth": null, "fourth_percent": 0}, "nominal_atomic_percent": {"Nb": 13.0, "Ni": 55.0, "Zr": 32.0}, "method": "One cell of this glass, which learned potentials quenched from the melt and DFT then relaxed. One cell's values scatter about the glass's. So fast a quench leaves more disorder than a real glass has, and the composition may really crystallise or unmix. VASP then calculated the cells in r²SCAN at one k-point, without spin. A cell counts as relaxed if no force is over 0.15 eV/Å. For the moduli, our DFT code relaxed the atoms of this cell further, to a tolerance of 0.01 eV/Å, in r²SCAN at one k-point, at VASP's volume and with spin treated as in VASP. No atom moved by more than 0.03 Å. Our DFT code then relaxed the atoms again under each of six strains, at ±1%. A cell gives no moduli if an atom then moves by over 0.15 Å. One k-point is coarse for a metal, so a finer mesh could move the moduli either way. The moduli are Voigt's averages, an upper bound. Neighbours are counted within the mean of their solid-angle shells, and their means are over the atoms. The mean bond length averages each kind of bond's median. The formation energy is from the elements' crystals and molecules, whose runs had their own cutoff and k-meshes, with no correction.", "check_against_measurements": {"summary": "Against measurements on amorphous metals, this method's mean error, and its root-mean-square error in a change, were: density 3% high and 9% (31 cases); Young's modulus 9% low and 17% (58 cases, and 2 with no value). Over amorphous materials of all sorts, they were 1% high and 2% for 50 bond lengths, and 1% high and 13% for 53 coordination numbers. No formation energy or thermal conductivity was compared. Magnetisations were compared almost only for alloys rich in Fe, Co and Ni. The spins start parallel, so a dilute alloy can keep a moment here and really be no ferromagnet, as Co₄₅Y₅₅ did, with 0.12 T. Moduli for which DFT relaxed the atoms under strain, as here, weren't compared with measurements. In those that were, a learned potential proposed how the atoms shift, which relaxes them less fully, and so gives stiffer values. So this record's method is probably further below measured moduli, on average, than that comparison shows.", "properties": {"density": {"bar": "missed, with an error in a change of 9%, against a bar of 5.5% and 80% for predicting no change", "least_change_taken_as_resolved": "10%"}, "Young's modulus": {"bar": "unchecked", "least_change_taken_as_resolved": "22%"}}}, "atoms_in_the_cell": {"Nb": 12, "Ni": 53, "Zr": 31}, "density_g_per_cm3": 7.979, "youngs_modulus_gpa": 92.819, "mean_coordination": 11.979, "mean_bond_length_angstrom": 2.785, "formation_energy_ev_per_atom": -0.271, "bulk_modulus_gpa": 156.551, "shear_modulus_gpa": 33.122, "failures": [], "structure_from_the_learned_potential": {"cubic_cell_side_angstrom": 11.38, "positions_angstrom": {"Nb": [[2.847, 3.832, 9.589], [8.559, 7.067, 4.664], [5.546, 3.564, 9.003], [10.109, 0.294, 7.154], [3.608, 5.998, 2.39], [6.818, 8.484, 6.393], [9.314, 10.52, 1.417], [6.549, 6.083, 2.253], [1.37, 1.786, 3.467], [4.939, 4.076, 0.624], [4.118, 9.005, 5.229], [7.367, 0.004, 7.004]], "Ni": [[10.691, 6.398, 3.49], [6.604, 2.341, 10.972], [7.976, 7.173, 0.302], [10.746, 4.915, 0.408], [9.764, 6.692, 9.894], [6.383, 0.993, 4.587], [3.443, 6.581, 4.789], [4.024, 8.335, 2.72], [11.041, 2.532, 5.256], [7.841, 4.684, 3.955], [10.776, 1.11, 1.87], [5.534, 6.45, 11.344], [1.09, 5.898, 1.945], [8.611, 1.564, 0.581], [6.155, 8.181, 3.809], [9.628, 3.486, 7.152], [0.452, 9.75, 6.182], [5.04, 10.561, 10.956], [1.163, 0.703, 6.052], [1.569, 0.973, 0.957], [3.662, 1.992, 2.133], [9.224, 9.079, 10.683], [8.396, 5.048, 8.689], [8.936, 5.691, 2.03], [10.937, 7.53, 5.697], [1.692, 1.557, 9.927], [5.744, 0.905, 8.852], [2.701, 10.326, 6.841], [0.507, 10.207, 2.193], [3.008, 5.802, 0.042], [4.908, 7.041, 6.772], [9.862, 4.784, 5.146], [1.849, 8.105, 1.213], [5.098, 11.12, 6.351], [8.254, 9.537, 8.313], [2.05, 10.56, 4.388], [2.114, 2.883, 5.783], [2.978, 10.846, 9.732], [5.802, 6.019, 4.709], [5.893, 2.313, 6.695], [1.8, 4.922, 7.635], [8.552, 1.207, 2.957], [10.492, 4.21, 9.555], [8.774, 7.259, 7.307], [9.895, 11.245, 9.574], [3.056, 3.822, 3.621], [10.173, 8.893, 3.668], [9.324, 9.432, 6.036], [2.012, 8.812, 8.986], [7.407, 3.372, 1.892], [8.309, 8.126, 2.437], [5.196, 10.454, 3.543], [0.896, 11.139, 8.382]], "Zr": [[0.471, 2.611, 7.842], [5.613, 3.517, 3.775], [4.808, 9.564, 8.363], [1.01, 6.455, 10.097], [1.742, 3.613, 1.025], [10.714, 8.805, 8.408], [10.767, 2.022, 10.869], [10.171, 3.52, 2.673], [3.999, 4.424, 6.364], [4.019, 1.499, 10.989], [8.129, 4.605, 11.122], [8.418, 2.361, 5.254], [10.738, 5.698, 7.435], [7.138, 7.409, 9.379], [4.202, 6.224, 9.013], [1.096, 5.024, 4.722], [7.121, 5.083, 6.638], [3.163, 10.638, 1.927], [10.665, 11.294, 4.27], [7.425, 10.993, 10.327], [8.245, 2.281, 8.789], [3.812, 1.098, 4.705], [6.215, 0.917, 1.85], [0.674, 10.248, 10.945], [2.067, 7.483, 6.905], [10.564, 7.657, 1.107], [3.385, 1.361, 7.799], [7.733, 10.229, 4.064], [1.363, 8.164, 3.745], [3.644, 8.399, 11.042], [6.263, 9.057, 1.26]]}}, "structure_relaxed_by_dft": {"cubic_cell_side_angstrom": 11.365, "positions_angstrom": {"Nb": [[2.783, 3.793, 9.578], [8.563, 7.06, 4.718], [5.484, 3.595, 9.008], [10.078, 0.337, 7.144], [3.588, 5.967, 2.417], [6.808, 8.535, 6.364], [9.275, 10.471, 1.389], [6.528, 6.091, 2.228], [1.346, 1.724, 3.463], [4.935, 4.011, 0.678], [4.116, 8.991, 5.21], [7.376, 0.014, 6.981]], "Ni": [[10.685, 6.401, 3.514], [6.599, 2.327, 10.96], [8.013, 7.183, 0.342], [10.721, 4.914, 0.384], [9.768, 6.662, 9.898], [6.371, 1.035, 4.572], [3.42, 6.58, 4.803], [4.147, 8.256, 2.678], [10.995, 2.494, 5.267], [7.803, 4.721, 3.963], [10.749, 1.085, 1.831], [5.565, 6.333, 11.284], [1.057, 5.932, 1.897], [8.61, 1.513, 0.497], [6.219, 8.193, 3.832], [9.589, 3.496, 7.142], [0.444, 9.753, 6.164], [5.024, 10.514, 10.961], [1.155, 0.694, 6.076], [1.603, 1.007, 1.0], [3.671, 1.975, 2.13], [9.241, 9.081, 10.663], [8.387, 5.093, 8.668], [8.956, 5.677, 2.048], [10.943, 7.584, 5.684], [1.64, 1.464, 9.894], [5.738, 0.962, 8.841], [2.692, 10.287, 6.82], [0.524, 10.195, 2.19], [3.0, 5.77, 0.063], [4.886, 7.045, 6.739], [9.817, 4.711, 5.105], [1.9, 8.124, 1.197], [5.103, 11.103, 6.301], [8.219, 9.539, 8.303], [2.035, 10.547, 4.401], [2.082, 2.854, 5.778], [2.997, 10.776, 9.678], [5.766, 6.046, 4.701], [5.831, 2.312, 6.669], [1.765, 4.9, 7.636], [8.542, 1.226, 2.895], [10.476, 4.251, 9.484], [8.764, 7.283, 7.382], [9.864, 11.327, 9.595], [3.038, 3.789, 3.613], [10.199, 8.883, 3.641], [9.34, 9.408, 6.055], [2.007, 8.746, 9.022], [7.426, 3.376, 1.877], [8.347, 8.084, 2.481], [5.224, 10.46, 3.61], [0.885, 11.046, 8.371]], "Zr": [[0.445, 2.567, 7.839], [5.611, 3.557, 3.781], [4.798, 9.518, 8.328], [0.992, 6.414, 10.103], [1.761, 3.629, 1.083], [10.696, 8.814, 8.422], [10.774, 2.156, 10.878], [10.171, 3.495, 2.671], [3.942, 4.398, 6.364], [3.954, 1.471, 10.947], [8.081, 4.617, 11.088], [8.376, 2.351, 5.238], [10.734, 5.716, 7.33], [7.105, 7.442, 9.417], [4.2, 6.199, 8.965], [1.091, 5.018, 4.667], [7.023, 5.097, 6.663], [3.2, 10.59, 1.913], [10.629, 11.263, 4.252], [7.371, 10.986, 10.311], [8.199, 2.3, 8.794], [3.814, 1.109, 4.67], [6.174, 0.962, 1.845], [0.7, 10.279, 10.95], [2.046, 7.454, 6.894], [10.599, 7.685, 1.122], [3.38, 1.322, 7.771], [7.759, 10.237, 4.079], [1.389, 8.152, 3.722], [3.75, 8.302, 11.011], [6.33, 9.093, 1.297]]}}, "run_times": ["tight r²SCAN relaxation in our DFT code, 6 runs (96 to 102 atoms): 32 to 66 s each on 16 vCPUs (AMD EPYC, Intel Xeon).", "r²SCAN relaxations in our DFT code at a strain of each sign, 32 runs (96 to 102 atoms): 63 to 297 s each on 16 vCPUs (AMD EPYC, Intel Xeon)."]}